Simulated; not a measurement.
{"formula": "K2NaVCl6", "space_group": "Fm-3m", "property": "refractive index and optical absorption", "method": {"name": "r²SCAN+U+rVV10 by independent particles, moved to HSE06's gap, without excitons, local fields, phonons or spin–orbit coupling", "program": "dft", "known_error": "We have no test on magnets, and in our tests on 54 other crystals with direct gaps over 1.2 eV, it missed the refractive index measured below the gap by 3% on average."}, "notes": ["In a magnet one shift for all transitions is crude, and those within an ion's own shell, which colour many such crystals, are missing. Its magnetic order, with its orbitals, has less symmetry than the given structure, and so adds to any difference between polarisations. Domains, or warmth, would average that part out.", "The onsets share the error of HSE06's gap. In our tests on 44 magnetic insulators of 3d metals, HSE06 missed the measured gap, mostly an edge of absorption, by 0.7 eV on average, and was usually too wide.", "The remaining notes are on the crystal's structure and ground state.", "In our tests on five chlorides and bromides, the gap in r²SCAN with a U was up to 1.5 eV too narrow.", "r²SCAN+U+rVV10 can choose the wrong magnetic order, or give one to a crystal that really has none."], "caution": "Some of these results are doubtful; see the notes after them.", "structure": {"cell": {"a": 10.033}, "sites": [["K", "8c", 0.25, 0.25, 0.25], ["Na", "4a", 0, 0, 0], ["V", "4b", 0.5, 0.5, 0.5], ["Cl", "24e", 0.2632, 0, 0]], "relaxed_in": "r²SCAN+U+rVV10 (U = 1 eV on V)", "starting_structure": "a calculated one from the Alexandria database"}, "values": {"refractive_index_at_long_wavelengths": 1.7, "electronic_permittivity": 2.88, "refractive_index_at_589_nm": 1.73, "abbe_number": 28, "onset_of_direct_absorption_at_1_per_μm_eV": 3.14, "onset_above_band_gap_eV": 0.18, "onset_of_direct_absorption_at_10_per_μm_eV": 4.33, "direct_absorption_at_589_nm_per_μm": 0, "efficiency_of_an_ideal_solar_cell_0.5_μm_thick_by_direct_absorption_percent": 0.9}, "ground_state": {"method": "r²SCAN+U+rVV10", "program": "dft", "energy_above_hull_meV_per_atom": 16, "magnetic_order": "antiferromagnetic", "kind_of_order_is_decided_in_this_method": false}, "notes_on_the_results": {"notes": ["Every transition is moved up by 1.47 eV, which makes the least direct gap 3.11 eV, as in HSE06. The band gap in HSE06 is 2.97 eV, and without phonons nothing is absorbed between the two.", "The transition across r²SCAN+U+rVV10's least direct gap is forbidden or nearly so: its Kane energy 2|p|²/m is under 0.01 eV. No transition at that point up to 3.0 eV higher has a mean Kane energy of 1 eV.", "Some polarisation reaches 1 per μm at 3.13 eV, but from 3.29 to 4.08 eV none does, and only at 4.18 eV do they all. In between, the strongest absorption falls back to 0.00 per μm, at 3.42 eV.", "Up to 10 eV, the mean ε₂, smoothed by 0.1 eV, has 5 peaks, of which the lowest in energy and the most prominent are 1.0 at 4.4 eV, 1.9 at 6.1 eV, 2.4 at 7.6 eV and 1.9 at 8.6 eV.", "Sunlight (AM1.5G) offers 2.1 mA/cm² above the band gap of 2.97 eV, of which a film 500 nm thick on a mirror, with no reflection at its front, absorbs 0.4 by direct transitions. With only the radiative loss of a perfect absorber with that gap, a film's efficiency would be 0.9%.", "The order of its spins splits polarisations that the given structure makes alike, so the spread of the onsets is unsure, and the birefringence may owe something to that order.", "A weaker band lies below the main absorption, and the onset at 1 per μm may be either's.", "The remaining notes are on the crystal's structure and ground state.", "The magnetic order is undecided, since the lowest states are too close to rank with confidence. The spins lie 7.1 Å or more apart and hardly couple, so they would be paramagnetic at all but the lowest temperatures.", "The gap depends on the order: in r²SCAN+U+rVV10 and on the same k-points, another state, with a net moment of 2.0 μB per formula unit, has a gap that is 0.16 eV narrower."]}, "run_times": {"this_property": ["HSE06 single point with band energies (20 atoms, 15 k-points, bands at 5 k-points, spin-polarised): 36 s on 16 vCPUs (AMD EPYC).", "r²SCAN+U+rVV10 single point with independent-particle optics (20 atoms, 108 k-points, 184 bands, k·p interpolation between the k-points, spin-polarised): 96 s on 16 vCPUs (AMD EPYC).", "r²SCAN+U+rVV10 single point with independent-particle optics (20 atoms, 108 k-points, 1 k-point for the optics, 45 empty bands, spin-polarised): 98 s on 16 vCPUs (Intel Xeon).", "Together these used 61 vCPU-minutes."]}}